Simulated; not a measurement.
{"material": "amorphous SiO₂/largely crystalline HfO₂ with an oxide layer of 50% Yb and 50% Zr, at 3.6×10¹⁴ cations/cm²", "family": "thinner and thicker dipole layers between amorphous silica and largely crystalline hafnia", "design": {"dopant": "Zr", "codopant": "Yb", "share": 50, "cations": 4}, "added_cations_1e14_per_cm2": {"Yb": 1.81, "Zr": 1.81}, "method": "Learned potentials made this structure. NEP89 quenched the two films, and PET-MAD relaxed them, and then, with every mass set to 25 u, melted the middle of the stack at 5000 K, held it at 3200 K for 4.5 ps, cooled it to 1400 K in 9 ps and then to 100 K, and relaxed it. r²SCAN in VASP at 420 eV (PAW, Γ point, dipole correction) then relaxed it for up to 12 steps, towards 0.12 eV/Å. Atoms tagged 0 stayed where the potentials put them, and those tagged 2 moved as one body. A threshold shift is the vacuum step of a blank, which is the same stack with a layer of HfO₂, less this stack's. The learned potential is poor for open 4f shells, so it melted Lu in place of Yb, and only the DFT relaxation tells the two apart. There Yb is trivalent, with its 4f electrons held in the core, so their levels are left out of the gap. Our DFT code has no PAW file of Eu, Gd or Yb with 4f in the core, so VASP calculated these cells. The undoped ones are our DFT code's. The blank's layer has as many cations as this one. What HSE06 adds to the blank is taken from a blank with eight. No cell was tested for whether bonds still join the silica to the hafnia.", "check_against_measurements": "At this dose the method failed its check. With La, Al and Y, mean shifts from the blank were 0.165 V off, where predicting no shift gives 0.166, though the three came out in the measured order. From the stack with no layer, which wasn't the check's zero, they were 0.05 V off. The measured values were interpolated or scaled from other doses, and the other elements and quantities are unchecked at this one. No measured shift was compared for Yb. No measured shift was compared for Zr.", "limits": "There is no silicon channel, gate metal or fixed charge, and the layer was put at the interface by hand. The potentials have no explicit long-range electrostatics. PET-MAD's energies favour large dipoles more than r²SCAN's do, so it probably exaggerates differences between layers. The slab's free faces can set its gap. The melt's height is fixed by an assumed volume for each oxide, which the added thickness mostly repeats.", "note": "This is one small glass. Its step scatters from glass to glass by 0.6 to 1.2 V, depending on the layer, so only the mean of many is a prediction. A state's shares are of its weight inside VASP's PAW spheres, and another division would give other shares.", "zero_of_the_shifts": "The blank only adds HfO₂ to HfO₂, which should shift nothing, yet its vacuum step lies 0.21 ± 0.05 V from that of the stack with no layer, for an unknown cause. So the zero of these shifts is unsure by about that much, and those from the blank were mostly more negative than the measured ones. This layer's mean shift is negative from the blank and positive from the stack with no layer, so the calculation doesn't show which way it moves a threshold.", "threshold_shift_of_all_cells_V": {"mean": -0.121, "standard_error": 0.069, "cells": 128, "mean_from_the_stack_with_no_layer": 0.092}, "r2SCAN": {"vacuum_step_hafnia_less_silica_eV": -0.687, "slab_gap_eV": 4.383, "highest_filled_state_shares": {"O": 0.94, "Si": 0.0, "Hf": 0.05, "Zr": 0.0, "Yb": 0.0}, "lowest_empty_state_shares": {"O": 0.16, "Si": 0.01, "Hf": 0.79, "Zr": 0.02, "Yb": 0.01}, "threshold_shift_V": -0.536, "largest_force_left_eV_per_angstrom": 0.25, "dopants": {"Yb": {"effective_coordination_number": 4.46, "oxygen_bond_angstrom": 2.164, "share_of_its_oxygens_on_Si": 0.56, "share_of_its_oxygens_on_Hf": 0.44}, "Zr": {"effective_coordination_number": 5.1, "oxygen_bond_angstrom": 2.074, "share_of_its_oxygens_on_Si": 0.5, "share_of_its_oxygens_on_Hf": 0.5}}, "Si_O_Si_bridges": 42, "oxygens_on_one_Si": 12, "O_O_bonds": 0}, "structure_from_the_learned_potentials": {"cell_angstrom": [10.5, 10.5, 28.0], "elements": "O O Si O Si O Si O O O O Si O Si O O Si O O O O O O Si O O O O Si O O O Si Si Si O O Si O O Si O Si O O Si Si O O Si O Si Si O Si Si O O O O O O O O O O O Si O O Si Si Hf O O Hf O Hf Hf O O O O O O Hf O Hf O O O O O Hf Hf O Hf Hf O O Hf Hf O O Hf Hf Hf O O Hf O Hf O O O O O O Hf Hf O O O Hf O Hf O O O O O O O O O O O O Hf O O O Hf Hf O Zr O O O Yb Zr Yb O O O", "tags": "11100011000100101010111111001111011110100100110001010000101110011011010122222211221222221121222212211121121121211122221212121121112111112112112111111111111", "positions_angstrom": [[7.217, 2.998, 10.944], [3.153, 5.778, 10.036], [0.354, 6.368, 11.177], [10.055, 2.446, 9.179], [4.059, 4.326, 6.229], [10.076, 6.903, 8.021], [3.131, 6.725, 11.358], [5.621, 1.972, 13.357], [9.13, 8.247, 6.142], [6.52, 6.773, 7.984], [8.006, 0.011, 6.074], [4.597, 9.331, 10.982], [5.602, 4.932, 6.163], [1.937, 6.441, 5.921], [0.949, 7.352, 9.985], [5.473, 0.71, 6.811], [5.803, 5.526, 11.814], [7.048, 4.171, 8.216], [7.046, 6.55, 12.063], [9.766, 10.467, 7.927], [8.911, 0.296, 10.318], [5.512, 8.332, 10.053], [4.165, 0.285, 10.306], [4.021, 1.686, 9.458], [5.457, 2.368, 9.147], [9.68, 7.137, 12.006], [3.003, 5.303, 5.383], [2.064, 6.485, 7.546], [8.786, 10.489, 11.888], [7.718, 1.027, 12.521], [1.342, 4.126, 9.09], [4.448, 6.341, 12.184], [3.913, 1.186, 6.655], [8.155, 7.589, 11.589], [6.42, 3.6, 9.636], [2.433, 3.449, 13.564], [1.7, 6.458, 12.133], [9.46, 9.825, 6.437], [5.745, 4.972, 10.263], [7.665, 1.368, 8.269], [1.809, 9.397, 6.178], [8.083, 7.694, 9.964], [6.841, 5.403, 7.16], [6.835, 9.361, 8.187], [7.963, 9.064, 12.24], [0.345, 3.469, 10.189], [6.793, 7.977, 9.043], [0.389, 10.054, 5.653], [3.007, 0.001, 5.946], [4.713, 5.36, 17.744], [3.948, 2.685, 5.937], [2.92, 4.39, 9.204], [1.074, 7.456, 8.381], [0.328, 6.162, 5.616], [9.141, 1.09, 8.943], [9.542, 6.713, 6.494], [2.659, 3.442, 16.524], [3.537, 4.511, 7.71], [5.936, 4.275, 12.766], [8.046, 3.244, 13.654], [10.254, 4.906, 10.803], [3.166, 1.264, 8.101], [1.465, 8.93, 7.741], [3.323, 3.034, 10.074], [3.188, 8.418, 11.26], [2.218, 7.992, 5.416], [0.827, 2.627, 11.49], [6.857, 2.887, 12.613], [8.254, 5.712, 6.381], [10.267, 10.238, 12.432], [6.946, 0.243, 7.317], [1.338, 2.409, 13.054], [9.885, 8.822, 22.18], [2.882, 2.324, 20.611], [8.13, 4.728, 22.606], [8.134, 0.914, 21.091], [9.88, 2.326, 20.608], [4.632, 0.914, 21.094], [2.866, 7.71, 18.466], [8.079, 6.425, 18.825], [2.882, 7.572, 20.595], [1.133, 9.966, 22.612], [8.269, 3.754, 18.754], [8.136, 9.97, 22.612], [9.884, 5.045, 20.792], [6.384, 8.823, 22.184], [6.382, 10.299, 20.802], [1.135, 6.16, 21.074], [3.29, 5.958, 17.154], [6.396, 9.012, 16.832], [4.63, 9.97, 22.617], [1.288, 6.392, 18.891], [9.888, 7.572, 20.592], [2.884, 3.578, 22.193], [6.383, 3.581, 22.188], [8.131, 2.284, 22.564], [1.371, 4.976, 16.971], [9.882, 3.579, 22.19], [9.885, 10.299, 20.796], [5.202, 9.617, 12.43], [4.605, 10.273, 17.224], [6.602, 2.613, 18.386], [4.635, 2.282, 22.568], [1.126, 3.676, 18.606], [6.423, 7.768, 18.45], [1.133, 0.913, 21.09], [9.94, 2.501, 18.441], [4.374, 1.15, 18.85], [1.133, 7.524, 22.55], [9.827, 7.764, 18.561], [1.134, 4.722, 22.608], [10.076, 7.233, 15.379], [9.63, 8.828, 16.733], [8.109, 8.955, 18.777], [6.383, 5.046, 20.786], [8.136, 7.53, 22.546], [6.378, 2.325, 20.607], [2.885, 5.043, 20.794], [2.729, 2.335, 18.329], [8.134, 6.163, 21.072], [8.418, 6.216, 15.295], [4.635, 4.727, 22.608], [6.122, 5.94, 17.132], [2.883, 8.821, 22.182], [1.046, 5.999, 15.267], [8.041, 10.343, 17.215], [1.129, 2.279, 22.565], [4.673, 6.378, 19.037], [9.888, 1.028, 16.87], [2.715, 0.946, 16.723], [6.385, 7.576, 20.594], [1.061, 8.909, 18.489], [6.322, 0.981, 17.302], [2.941, 8.944, 16.857], [1.129, 1.142, 18.882], [9.89, 3.745, 16.608], [4.637, 7.529, 22.546], [0.918, 9.056, 14.96], [8.18, 5.115, 17.021], [2.883, 10.297, 20.799], [4.656, 8.841, 18.728], [7.293, 3.326, 16.497], [4.634, 6.162, 21.073], [1.133, 10.037, 16.807], [0.082, 2.24, 14.069], [8.94, 2.387, 15.162], [10.022, 6.278, 17.213], [7.883, 0.515, 15.18], [4.805, 3.799, 18.169], [3.553, 2.187, 14.809], [6.247, 0.141, 13.854], [1.549, 9.572, 13.049], [4.76, 0.276, 15.18], [2.242, 0.992, 13.325], [8.225, 1.181, 18.892]]}, "structure_after_r2SCAN": {"cell_angstrom": [10.5, 10.5, 28.0], "elements": "O O Si O Si O Si O O O O Si O Si O O Si O O O O O O Si O O O O Si O O O Si Si Si O O Si O O Si O Si O O Si Si O O Si O Si Si O Si Si O O O O O O O O O O O Si O O Si Si Hf O O Hf O Hf Hf O O O O O O Hf O Hf O O O O O Hf Hf O Hf Hf O O Hf Hf O O Hf Hf Hf O O Hf O Hf O O O O O O Hf Hf O O O Hf O Hf O O O O O O O O O O O O Hf O O O Hf Hf O Zr O O O Yb Zr Yb O O O", "tags": "11100011000100101010111111001111011110100100110001010000101110011011010122222211221222221121222212211121121121211122221212121121112111112112112111111111111", "positions_angstrom": [[7.34, 2.993, 10.869], [3.176, 5.757, 10.029], [0.389, 6.346, 11.166], [10.055, 2.446, 9.179], [4.059, 4.326, 6.229], [10.076, 6.903, 8.021], [3.179, 6.661, 11.371], [5.892, 1.902, 13.223], [9.13, 8.247, 6.142], [6.52, 6.773, 7.984], [8.006, 0.011, 6.074], [4.628, 9.297, 10.9], [5.602, 4.932, 6.163], [1.937, 6.441, 5.921], [0.957, 7.348, 9.982], [5.473, 0.71, 6.811], [5.854, 5.497, 11.861], [7.048, 4.171, 8.216], [7.027, 6.608, 12.093], [9.766, 10.467, 7.927], [8.931, 0.2, 10.246], [5.464, 8.262, 9.965], [4.148, 0.237, 10.248], [4.027, 1.675, 9.456], [5.475, 2.35, 9.183], [9.698, 7.086, 11.992], [3.003, 5.303, 5.383], [2.064, 6.485, 7.546], [8.988, 10.439, 11.817], [8.015, 1.044, 12.458], [1.359, 4.13, 9.02], [4.462, 6.254, 12.23], [3.913, 1.186, 6.655], [8.183, 7.583, 11.608], [6.45, 3.591, 9.633], [2.74, 3.359, 13.278], [1.73, 6.455, 12.12], [9.46, 9.825, 6.437], [5.789, 4.948, 10.308], [7.665, 1.368, 8.269], [1.809, 9.397, 6.178], [8.072, 7.714, 9.987], [6.841, 5.403, 7.16], [6.835, 9.361, 8.187], [8.077, 9.076, 12.268], [0.395, 3.457, 10.135], [6.793, 7.977, 9.043], [0.389, 10.054, 5.653], [3.007, 0.001, 5.946], [5.045, 5.178, 17.321], [3.948, 2.685, 5.937], [2.934, 4.377, 9.194], [1.074, 7.456, 8.381], [0.328, 6.162, 5.616], [9.141, 1.09, 8.943], [9.542, 6.713, 6.494], [3.002, 3.309, 16.196], [3.537, 4.511, 7.71], [6.114, 4.255, 12.801], [8.359, 3.28, 13.438], [10.328, 4.87, 10.806], [3.166, 1.264, 8.101], [1.465, 8.93, 7.741], [3.34, 3.03, 10.06], [3.247, 8.357, 11.232], [2.218, 7.992, 5.416], [0.99, 2.558, 11.33], [7.074, 2.9, 12.541], [8.254, 5.712, 6.381], [10.484, 10.116, 12.222], [6.946, 0.243, 7.317], [1.628, 2.315, 12.826], [10.216, 8.615, 21.762], [3.213, 2.117, 20.193], [8.462, 4.521, 22.188], [8.465, 0.707, 20.673], [10.211, 2.12, 20.19], [4.964, 0.707, 20.676], [3.202, 7.515, 18.075], [8.392, 6.241, 18.417], [3.213, 7.365, 20.176], [1.465, 9.759, 22.194], [8.597, 3.585, 18.381], [8.468, 9.764, 22.194], [10.215, 4.838, 20.374], [6.715, 8.616, 21.766], [6.713, 10.092, 20.384], [1.466, 5.953, 20.656], [3.631, 5.798, 16.74], [6.711, 8.846, 16.458], [4.961, 9.763, 22.199], [1.668, 6.156, 18.472], [10.22, 7.366, 20.174], [3.215, 3.371, 21.774], [6.714, 3.374, 21.769], [8.462, 2.078, 22.145], [1.686, 4.83, 16.643], [10.213, 3.372, 21.772], [10.216, 10.092, 20.378], [5.34, 9.574, 12.282], [4.925, 10.097, 16.899], [6.938, 2.449, 18.02], [4.966, 2.076, 22.15], [1.443, 3.469, 18.232], [6.735, 7.575, 18.052], [1.465, 0.706, 20.672], [10.254, 2.339, 18.072], [4.671, 0.957, 18.474], [1.464, 7.317, 22.132], [10.11, 7.603, 18.177], [1.465, 4.515, 22.19], [10.416, 7.098, 15.052], [9.926, 8.682, 16.404], [8.399, 8.759, 18.421], [6.715, 4.839, 20.368], [8.467, 7.323, 22.127], [6.71, 2.118, 20.189], [3.216, 4.836, 20.376], [3.043, 2.157, 17.954], [8.465, 5.956, 20.654], [8.75, 6.108, 14.964], [4.966, 4.52, 22.19], [6.457, 5.756, 16.722], [3.214, 8.614, 21.764], [1.378, 5.862, 14.959], [8.359, 10.165, 16.89], [1.46, 2.072, 22.146], [5.008, 6.176, 18.63], [10.198, 0.874, 16.531], [3.01, 0.808, 16.366], [6.716, 7.369, 20.175], [1.374, 8.674, 18.13], [6.642, 0.796, 16.992], [3.257, 8.82, 16.541], [1.457, 0.918, 18.474], [10.201, 3.596, 16.254], [4.968, 7.322, 22.127], [1.229, 8.93, 14.703], [8.516, 4.963, 16.64], [3.214, 10.09, 20.38], [4.991, 8.633, 18.354], [7.622, 3.144, 16.151], [4.965, 5.955, 20.655], [1.45, 9.918, 16.55], [0.398, 2.098, 13.848], [9.227, 2.23, 14.867], [10.342, 6.111, 16.866], [8.192, 0.336, 14.917], [5.154, 3.62, 17.775], [3.88, 2.096, 14.518], [6.541, 0.008, 13.653], [1.793, 9.48, 12.818], [5.03, 0.157, 14.907], [2.529, 0.901, 13.029], [8.562, 1.01, 18.519]]}, "run_times": ["melt and quench of 2 cells with the learned potential PET-MAD, 64 runs (155 atoms): 2,494 to 3,785 s each on 4 vCPUs (AMD EPYC, Intel Xeon).", "r²SCAN relaxation in VASP, 128 runs (155 atoms): 905 to 5,719 s each on 16 vCPUs (AMD EPYC, Intel Xeon).", "HSE06 single point in VASP, 4 runs (155 atoms): 1,157 to 1,692 s each on 16 vCPUs (AMD EPYC, Intel Xeon)."]}